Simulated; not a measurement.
{"formula": "C12H10Li2O6", "space_group": "C2/c", "property": "effective masses", "method": {"name": "r²SCAN+rVV10 without spin–orbit coupling or phonons, as the bare bands' conductivity masses, averaged over each edge's carriers at 300 K", "program": "The DFT code and BoltzTraP2 26.3.1", "known_error": "In our tests against HSE06 with spin–orbit coupling, r²SCAN's mean masses were 8% off for the electrons of 12 semiconductors and 13% off for the holes of nine, which were mostly too light."}, "notes": ["A carrier's mass is the harmonic mean over directions.", "The distance to the next band is the least at one k-point, among the states within 0.1 eV of the edge.", "A density-of-states mass gives the effective density of states at 300 K, and can lie under the conductivity mass where a band isn't parabolic.", "Values are capped at 50 mₑ. A heavier mass is only rough, and the interpolation's noise can make it far too light.", "The remaining notes are on the crystal's structure and ground state.", "The gap in r²SCAN+rVV10 is typically 20 to 30% too narrow, by our tests."], "structure": {"cell": {"a": 23.39, "b": 6.6, "c": 7.466, "beta": 91.17}, "sites": [["Li", "8f", 0.0316, 0.1888, 0.4018], ["H", "8f", 0.0587, 0.4623, 0.6408], ["H", "8f", 0.0619, 0.2401, 0.7136], ["H", "8f", 0.1423, 0.3242, 0.3298], ["H", "8f", 0.1584, 0.1277, 0.7851], ["H", "8f", 0.2469, 0.3748, 0.3544], ["C", "8f", 0.0813, 0.1859, 0.0398], ["C", "8f", 0.1442, 0.2225, 0.054], ["C", "8f", 0.1692, 0.2952, 0.2161], ["C", "8f", 0.1779, 0.1827, 0.9087], ["C", "8f", 0.2272, 0.3233, 0.2298], ["C", "8f", 0.2374, 0.2143, 0.918], ["O", "8f", 0.0495, 0.2633, 0.1577], ["O", "8f", 0.0638, 0.3217, 0.6049], ["O", "8f", 0.0615, 0.0826, 0.911]], "relaxed_in": "r²SCAN+rVV10", "starting_structure": "a measured one from the Crystallography Open Database"}, "values": {"electron_mass_mₑ": 2.9, "electron_masses_by_direction_mₑ": {"at 20° from c": 2.0, "at 4° from [101]": 2.8, "along b": 5.0}, "electron_density_of_states_mass_mₑ": 2.5, "effective_density_of_conduction_states_at_300_K_per_cm3": 1e+20, "conduction_bottom_at": "Γ", "distance_to_the_next_conduction_band_eV": 0.13, "hole_mass_mₑ": 2.8, "hole_masses_by_direction_mₑ": {"along c": 1.8, "along b": 2.0, "along a": "over 50"}, "hole_density_of_states_mass_mₑ": 3.4, "effective_density_of_valence_states_at_300_K_per_cm3": 1.6e+20, "valence_top_at": "Γ", "distance_to_the_next_valence_band_eV": 0.28}, "ground_state": {"method": "r²SCAN+rVV10", "program": "dft", "energy_above_hull_meV_per_atom": 117, "magnetic_order": "none"}, "notes_on_the_results": {"notes": ["Holes, whose edge lies at Γ: 1.77 mₑ along c, 2.02 along b and 6500 along a, with a harmonic mean of 2.83. Their density-of-states mass, with all bands and valleys, is 3.44 mₑ. At the edge's own wavevector, the next band lies 0.41 eV lower. Among the states within 0.1 eV of the edge, that vertical distance falls to about 0.28 eV."]}, "run_times": {"this_property": ["r²SCAN+rVV10 single point with band energies, 5 runs (60 atoms, 25 k-points): from 12 s (bands at 31 k-points) to 76 s (bands at 320 k-points) on 16 vCPUs (AMD EPYC), summing to 3.6 min.", "BoltzTraP2, band interpolation and Boltzmann transport (60 atoms, 4 bands, 279 irreducible k-points): 2 s on 4 vCPUs (AMD EPYC).", "Together these used 57 vCPU-minutes."]}}